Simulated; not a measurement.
{"formula": "TiV4Si3", "space_group": "I4/mcm", "property": "magnetic ordering temperature, exchange couplings and magnons", "method": {"name": "r²SCAN linear response, with a classical Monte Carlo", "program": "The DFT code and UppASD 6.0.2"}, "notes": ["The spins are turned slightly, with all the electrons free to relax, and the energy is mapped on E = −Σ J e·e over pairs of unit vectors, so a positive J favours parallel spins.", "The response is on a k-mesh of 648 points, with 172 empty bands and a smearing of 0.1 eV.", "The Curie–Weiss temperature is much rougher than an ordering temperature, and can have the wrong sign where couplings compete.", "A coupling's neighbours are the number of such pairs that an atom of its first site has, on average."], "caution": "Some of these results are doubtful; see the notes after them.", "values": {"neel_temperature_K": 324, "mean_field_temperature_K": 481, "curie_weiss_temperature_K": -462, "model_keeps_the_order": true, "magnon_bandwidth_meV": 322, "fastest_magnon_speed_km_per_s": 95, "slowest_magnon_speed_km_per_s": 73, "mean_spins_with_what_they_induce_μB": {"V": 0.91}, "chief_couplings": [{"pair": "V–V", "distance_Å": 2.74, "neighbours": 2, "spins": "opposed", "J_meV": -35.0}, {"pair": "V–V", "distance_Å": 2.77, "neighbours": 1, "spins": "opposed", "J_meV": -27.5}, {"pair": "V–V", "distance_Å": 3.08, "neighbours": 2, "spins": "opposed", "J_meV": -6.0}, {"pair": "V–V", "distance_Å": 3.14, "neighbours": 2, "spins": "parallel", "J_meV": -9.1}, {"pair": "V–V", "distance_Å": 4.15, "neighbours": 2, "spins": "parallel", "J_meV": 7.0}, {"pair": "V–V", "distance_Å": 4.44, "neighbours": 1, "spins": "parallel", "J_meV": 5.3}, {"pair": "V–V", "distance_Å": 4.61, "neighbours": 2, "spins": "opposed", "J_meV": -4.1}]}, "structure": {"cell": {"a": 9.53, "c": 4.706}, "sites": [["Ti", "4b", 0, 0.5, 0.25], ["V", "16k", 0.0732, 0.2209, 0], ["Si", "4a", 0, 0, 0.25], ["Si", "8h", 0.1699, 0.6699, 0]], "relaxed_in": "r²SCAN", "starting_structure": "a calculated one from the Materials Project"}, "ground_state": {"method": "r²SCAN", "program": "dft", "energy_above_hull_meV_per_atom": 91, "magnetic_order": "antiferromagnetic"}, "notes_on_the_results": {"notes": ["With all its spins parallel, the crystal lies 6.3 meV per spin above this order in r²SCAN, which is far less than in the model. So its spins don't follow the model, and none of these values can be relied on.", "In this calculation it is a metal.", "All of one atom's couplings add up to: V +124 meV. In such a sum each counts as positive where it favours this order. The model fades them out between 7 and 14 Å, and each sum is of the faded ones, though the chief couplings are given whole. In the model, parallel spins lie 122 meV per spin above this order, with the structure held.", "In the model this order is stable against every small turn, so no spiral, canting or other order lies lower.", "Moments this small change their size as they turn, which the model leaves out, so the temperatures may be wrong by a factor of two or more. Couplings that oppose this order cancel 31% of those that favour it. The Monte Carlo's figure is sensitive to errors in that share.", "The magnons are from linear spin-wave theory without anisotropy. The higher magnons would be broadened by the electrons' spin flips. The model holds these small moments at a fixed size, so its magnons may be far off.", "The remaining notes are on the crystal's structure and ground state.", "DFT often gives a metal weak moments that the real one lacks, so this one's may not be real."]}, "run_times": {"this_property": ["r²SCAN single point (16 atoms, 81 k-points, spin-polarised, light settings): 24 s on 4 vCPUs (Intel Xeon).", "r²SCAN single point with exchange couplings (16 atoms, 648 k-points, spin-polarised): 2.6 h on 16 vCPUs (Intel Xeon).", "UppASD, classical Heisenberg Monte Carlo temperature scan with the model's ground state and spin waves (8 spins and 1,708 couplings per cell, supercells of some thousands of spins): 39 s on 16 vCPUs (AMD EPYC).", "Together these used 42 vCPU-hours."]}}